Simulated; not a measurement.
{"formula": "Y3AuS", "space_group": "Pnma", "property": "Bader charges", "method": {"name": "r²SCAN+rVV10, with Bader's analysis of the density", "program": "our DFT code", "known_error": "In our tests on over 100 crystals, our DFT code's and VASP's mean charges of an element differed by 0.01 e in the median, and by about 0.3 e at most, in perchlorates, where our DFT code's match a calculation with all the electrons."}, "notes": ["Sites are numbered by element in the order of the structure's list, and are given only where an element's atoms differ by 0.05 e or more.", "A Bader charge is not an oxidation state: in a salt it's usually smaller, and in an alloy it also counts how the atoms share the space.", "Our own script averages the atoms' charges, and gives any maximum of the density on a bond between two like atoms of a non-metal or metalloid to those atoms.", "Electrons between the atoms, as in an electride, count as an atom's unless the density has a maximum there.", "The values leave out spin–orbit coupling."], "structure": {"cell": {"a": 8.871, "b": 3.818, "c": 14.663}, "sites": [["Y", "4c", 0.0096, 0.25, 0.1094], ["Y", "4c", 0.1598, 0.25, 0.5502], ["Y", "4c", 0.3204, 0.25, 0.7889], ["Au", "4c", 0.4069, 0.25, 0.1958], ["S", "4c", 0.1819, 0.25, 0.9549]], "relaxed_in": "r²SCAN+rVV10", "starting_structure": "a calculated one from the Alexandria database"}, "values": {"mean_charges_e": {"Y": 1.43, "Au": -2.54, "S": -1.74}, "charges_of_unlike_sites_e": {"Y1": 1.48, "Y2": 1.17, "Y3": 1.64}, "mean_basin_volumes_Å3": {"Y": 19.1, "Au": 40.0, "S": 26.9}}, "ground_state": {"method": "r²SCAN+rVV10", "program": "our DFT code", "energy_above_hull_meV_per_atom": 37, "magnetic_order": "none"}, "run_times": {"this_property": ["Our DFT code, r²SCAN+rVV10 single point with Bader charges (20 atoms, 198 k-points): 32 s on 16 vCPUs (Intel Xeon)."]}}